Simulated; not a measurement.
{"formula": "InAl3As4", "space_group": "P-43m", "property": "point defect", "of": {"defect": "interstitial As"}, "method": {"name": "r²SCAN supercell at one k-point, searched from several starting structures in PBEsol, corrected for its size, and set against HSE06's band edges, with the energies of the states that are stable or nearly so from a larger supercell of 96 atoms", "program": "VASP 6.6.1, with our DFT code for the band edges and the permittivity, and pydefect 0.10.1 for the correction", "known_error": "This sort of defect wasn't checked systematically, but donors' levels deeper than 0.1 eV were 0.4 eV from measured ones on average, and anion vacancies' 0.6 eV; formation energies were 0.5 eV off for Schottky and Frenkel pairs, nearly all in halides, and a like calculation of neutral oxygen vacancies was 0.8 eV off; those tests had no larger supercell."}, "notes": ["The remaining notes are on the crystal's structure and ground state.", "The gap in r²SCAN is typically 20 to 30% too narrow, by our tests."], "caution": "Some of these results are doubtful; see the notes after them.", "structure": {"cell": {"a": 5.78}, "sites": [["In", "1a", 0, 0, 0], ["Al", "3c", 0, 0.5, 0.5], ["As", "4e", 0.2606, 0.2606, 0.2606]], "relaxed_in": "r²SCAN", "starting_structure": "an ordered model of a disordered alloy, made by putting other elements into a structure from the Materials Project or the Crystallography Open Database and relaxing it with the learned potential PET-OMat"}, "values": {"host_band_gap_eV": 2.18, "stable_charges": [1, -1], "further_charges_may_be_stable": true, "transition_levels": [{"charges": "+1/-1", "above_valence_band_eV": 1.23, "below_conduction_band_eV": 0.95}], "formation_energy_with_fermi_level_at_valence_band_top_eV": {"+3": 2.4, "+2": 2.63, "+1": 2.07, "0": 3.32, "-1": 4.53}, "formation_energy_with_fermi_level_in_mid_gap_eV": 3.16, "growth_for_these_energies": {"favours_the_defect": "most", "chemical_potentials_from_elements_at_0_K_eV": {"As": 0.0}, "in_equilibrium_with": ["the phases into which the crystal would decompose, in its place", "elemental As"]}, "opposite_growth": {"chemical_potentials_from_elements_at_0_K_eV": {"As": -0.78}, "in_equilibrium_with": ["the phases into which the crystal would decompose, in its place", "elemental In", "solid AlAs from the Materials Project"], "adds_to_formation_energy_eV": 0.78}, "capture_of_a_carrier": {"charge_before": -1, "captures": "hole", "zero_phonon_line_eV": 1.21, "relaxation_energy_eV": 0.2, "mean_phonon_energy_meV": 31, "huang_rhys_factor": 6.5, "classical_barrier_to_nonradiative_capture_eV": 1.25, "emission_peak_if_radiative_eV": 1.01, "emission_width_at_300_K_eV": 0.26}}, "ground_state": {"method": "r²SCAN", "program": "our DFT code", "energy_above_hull_meV_per_atom": 11, "magnetic_order": "none"}, "notes_on_the_results": {"notes": ["Charges from +3 to −3 were calculated, in a supercell of 48 atoms whose images lie 10.0 Å apart. There, at one mean-value k-point, away from Γ, VASP relaxed 37 defect structures with PBEsol, and then, with r²SCAN, the best at each charge that the defect held. A relaxation stops, often at its first step in the second functional, once it is predicted to gain under 4 meV more in the first or 8 meV in the second, and that gain is counted. One that runs out of steps may have up to 50 meV left. The size correction (after Kumagai and Oba) uses a static permittivity of 11.2.", "Aligned by the mean electrostatic potential, HSE06's valence-band top lies 0.21 eV below r²SCAN's, and its conduction-band bottom 0.08 eV above r²SCAN's, whose gap is 1.88 eV with the supercell's settings. Unless it is said below, a deep level stays put while those edges move, so its depth changes by that edge's shift.", "With r²SCAN, VASP also relaxed the states that are stable or nearly so in a larger supercell, of 96 atoms whose images lie 14.2 Å apart, and corrected them likewise. That changed their energies by +0.02 eV at +1, +0.01 eV at 0 and +0.02 eV at −1. The results include those changes, while the structures, the relaxation that follows a capture and any other state's energy are the first cell's. Counting from the valence-band top, the first cell alone gave (+1/−1) at 1.23 eV.", "The level (+1/−1) takes more than one electron at once, but there the charge 0 lies 0.02 eV higher, so near that a negative U isn't shown.", "At a charge of −1, it has 2 Al at 2.32 to 2.52 Å, 1 As at 2.49 Å and 1 In at 2.71 Å, and one As atom has moved 1.4 Å away from it. At a charge of +1, it has 1 Al at 2.33 Å and 2 As at 2.43 Å, and one Al atom has moved 1.0 Å away from it.", "At a charge of +3 it or the atoms near it can rearrange, but the best such structure that was found misses being stable by 0.33 eV where it comes nearest: it has 3 Al at 2.69 to 2.72 Å, 6 As at 2.81 to 2.94 Å and 1 In at 2.83 Å.", "These energies put the crystal 11 meV per atom above its competing phases of other formulas, which is within the functional's error, so it is taken as level with them, which narrows the chemical potentials' range or fixes them.", "At a charge of −1 the defect can capture a hole from the valence-band top, which frees 1.21 eV. The atoms then move, by 1.9 amu^½ Å in mass-weighted distance, and give 0.20 eV to phonons, so the emission peaks at 1.01 eV. Of that relaxation, 0.04 eV is the correction for the cell's size, mostly for the ions' polarisation beyond it. The motion and its forces are only those within the cell. By the forces that set off that motion, the phonons' mean energy is 31 meV, and so the Huang–Rhys factor is 6.5. That makes the band 0.19 eV wide at half its height in the cold, and 0.26 eV at 300 K. The two states' parabolas cross 1.2 eV up, which is the classical barrier to capture without light. Any error in HSE06's gap passes into these energies. This capture is at the level (0/−1), 1.21 eV above the valence-band top and 0.97 eV below the conduction-band bottom. That isn't among the levels above, since the state at a charge of 0 misses being stable by 0.02 eV where it comes nearest. In that state, with one unpaired electron and 64% of the atoms' spin on two As, it has 2 Al at 2.36 to 2.61 Å, 1 As at 2.39 Å and 1 In at 2.79 Å, and one As atom has moved 1.3 Å away from it. Stiff modes rule the phonons' mean energy, so the Huang–Rhys factor is a lower bound. In our tests in GaN, this method's emission peaks were 0.15 to 0.9 eV too low.", "With the Fermi level at the valence-band top, the formation energy is 8.15 eV at a charge of −2 and 10.44 eV at −3. By these runs those charges are never stable, and in a larger cell the defect may not keep them.", "The size correction reaches 1.7 eV in the first supercell, so the energy at a charge of +3 is less sure. Each charge's spin was chosen in PBEsol, at a k-point that splits degenerate levels, so a higher one may be the true one. Only its likeliest places were calculated, so a lower one may have been missed. Only the nearest neighbours are listed, so longer bonds may be left out."]}, "run_times": {"this_property": ["Our DFT code, r²SCAN single point (8 atoms, 54 k-points): 5 s on 4 vCPUs (AMD EPYC).", "Our DFT code, HSE06 single point (8 atoms, 54 k-points): 14 s on 16 vCPUs (AMD EPYC).", "Our DFT code, r²SCAN single point with band energies (8 atoms, 5×5×5 k-mesh, bands at 4 k-points): 5 s on 4 vCPUs (AMD EPYC).", "Our DFT code, r²SCAN DFPT Γ-point phonons, permittivity and Born charges with their ground state (8 atoms, 5×5×5 k-mesh, further k-points of its own for the field's response): 29 s on 16 vCPUs (AMD EPYC).", "pydefect, finite-size charge corrections, 44 runs: 2 to 3 s each on 4 vCPUs (AMD EPYC), summing to 1.7 min.", "Its runs, timed or not, include those on the perfect crystal, and any on an element, but not those behind its hull of competing phases."]}}